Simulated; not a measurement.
{"formula": "GdInO3", "space_group": "Pnma", "property": "magnetic ordering temperature, exchange couplings and magnons", "method": {"name": "r²SCAN fit to collinear orders' energies, with a classical Monte Carlo", "program": "The DFT code and UppASD 6.0.2", "known_error": "Our tests had too few crystals with such spins to give its error."}, "notes": ["These values belong to the calculated collinear order, which may well not be the real one, and another order would have others.", "The couplings are from the energies of collinear orders, with the relaxed crystal held. 15 runs were made, in cells of up to 40 atoms. The k-meshes have 16 to 36 points.", "The magnons are from linear spin-wave theory without anisotropy.", "The Curie–Weiss temperature is much rougher than an ordering temperature, and can have the wrong sign where couplings compete.", "A coupling's neighbours are the number of such pairs that an atom of its first site has, on average.", "With the same couplings, quantum spins S would have mean-field and Curie–Weiss temperatures (S + 1)/S times as large as these classical ones.", "The model leaves out the spins' dipolar energy, which matters where they order at a few kelvin.", "The remaining notes are on the crystal's structure and ground state.", "The gap in r²SCAN is typically 20 to 30% too narrow, by our tests.", "r²SCAN can choose the wrong magnetic order, or give one to a crystal that really has none."], "caution": "The crystal's structure or ground state is in some doubt; see the notes after the results.", "structure": {"cell": {"a": 5.863, "b": 8.125, "c": 5.542}, "sites": [["Gd", "4c", 0.0637, 0.25, 0.4786], ["In", "4a", 0, 0, 0], ["O", "4c", 0.4379, 0.25, 0.6361], ["O", "8d", 0.1919, 0.5704, 0.6879]], "relaxed_in": "r²SCAN", "starting_structure": "a guess, made by putting other elements into a known structure and scaling its cell"}, "values": {"neel_temperature_K": 3.0, "mean_field_temperature_K": 4.1, "curie_weiss_temperature_K": -3.4, "model_keeps_the_order": true, "magnon_bandwidth_meV": 0.32, "fastest_magnon_speed_km_per_s": 0.11, "mean_spins_with_what_they_induce_μB": {"Gd": 7.0}, "chief_couplings": [{"pair": "Gd–Gd", "distance_Å": 3.87, "neighbours": 2, "spins": "opposed", "J_meV": -0.19}, {"pair": "Gd–Gd", "distance_Å": 4.14, "neighbours": 2, "spins": "opposed", "J_meV": -0.15}, {"pair": "Gd–Gd", "distance_Å": 4.2, "neighbours": 2, "spins": "opposed", "J_meV": -0.15}, {"pair": "Gd–Gd", "distance_Å": 5.54, "neighbours": 2, "spins": "parallel", "J_meV": 0.02}, {"pair": "Gd–Gd", "distance_Å": 5.86, "neighbours": 2, "spins": "parallel", "J_meV": 0.02}, {"pair": "Gd–Gd", "distance_Å": 6.14, "neighbours": 4, "spins": "parallel", "J_meV": 0.0}]}, "measured": ["Measured on GdInO3 (P63cm): Curie-Weiss temperature -7.41 K (from a Curie–Weiss fit, on a powder).", "Measured on GdInO3 (P63cm): Néel temperature 2.1 K (roughly, from the magnetisation)."], "ground_state": {"method": "r²SCAN", "program": "dft", "energy_above_hull_meV_per_atom": 26, "magnetic_order": "antiferromagnetic", "kind_of_order_is_decided_in_this_method": false}, "notes_on_the_results": {"notes": ["They are fitted to E = −Σ J e·e over pairs of unit vectors, so a positive J favours parallel spins. There are 7 couplings, out to 6.1 Å, which take in those of longer bonds. Of the couplings, 1 is too small to tell from none, and taken as none. The fit misses the energies by 0.01 meV per spin, where those energies span 0.97 meV per spin.", "All of one atom's couplings add up to: Gd +1.05 meV. In such a sum each counts as positive where it favours this order. In the model, parallel spins lie 0.97 meV per spin above this order, with the structure held.", "In the model this order is stable against every small turn, so no spiral, canting or other order lies lower.", "The remaining notes are on the crystal's structure and ground state.", "The crystal lies 26 meV per atom above another structure of this formula, a measured one (COD 7237332) in space group P6_3cm.", "The magnetic order is undecided, since the lowest states are too close to rank with confidence."]}, "run_times": {"this_property": ["r²SCAN single point, 6 runs (spin-polarised): from 20 s (20 atoms, 36 k-points) to 43 s (40 atoms, 16 k-points) on 4 vCPUs (AMD EPYC), summing to 3.0 min.", "r²SCAN single point, 9 runs (40 atoms, spin-polarised): from 12 s (16 k-points) to 14 s (3×3×3 k-mesh) on 16 vCPUs (AMD EPYC), summing to 1.9 min.", "UppASD, classical Heisenberg Monte Carlo temperature scan with the model's ground state and spin waves (4 spins and 28 couplings per cell, supercells of some thousands of spins): 16 s on 16 vCPUs (Intel Xeon).", "Together these used 47 vCPU-minutes."]}}